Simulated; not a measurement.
{"formula": "K2Fe3(P2O7)2·2H2O", "space_group": "P2_1/c", "property": "a calculation that gave no result", "of": {"calculation": "magnetocrystalline anisotropy", "settings": {"functional": "r2SCAN", "self-consistent": false}}, "method": {"name": "magnetocrystalline anisotropy, for the crystal as relaxed in r²SCAN+U (U = 2.5 eV on Fe)", "program": "dft"}, "notes": ["The remaining notes are on the crystal's structure and ground state.", "In our tests on oxides, the gap in r²SCAN with a U missed measured ones by 0.5 eV on average, and was about as often too wide as too narrow.", "r²SCAN+U can choose the wrong magnetic order, or give one to a crystal that really has none."], "structure": {"cell": {"a": 9.095, "b": 8.207, "c": 9.347, "beta": 97.94}, "sites": [["K", "4e", 0.4229, 0.2285, 0.0192], ["Fe", "2a", 0, 0, 0], ["Fe", "4e", 0.1388, 0.6427, 0.9981], ["H", "4e", 0.2193, 0.0362, 0.7298], ["H", "4e", 0.3806, 0.5045, 0.2078], ["P", "4e", 0.0988, 0.1988, 0.2896], ["P", "4e", 0.3041, 0.5638, 0.7319], ["O", "4e", 0.0078, 0.2039, 0.1404], ["O", "4e", 0.0353, 0.079, 0.389], ["O", "4e", 0.1344, 0.1366, 0.8601], ["O", "4e", 0.1848, 0.6254, 0.6128], ["O", "4e", 0.2596, 0.1261, 0.2636], ["O", "4e", 0.2798, 0.4952, 0.1547], ["O", "4e", 0.3053, 0.6526, 0.8747], ["O", "4e", 0.4553, 0.5493, 0.6849]], "relaxed_in": "r²SCAN+U (U = 2.5 eV on Fe)", "starting_structure": "a measured one from the Crystallography Open Database"}, "ground_state": {"method": "r²SCAN+U", "program": "dft", "energy_above_hull_meV_per_atom": 0, "magnetic_order": "antiferromagnetic"}, "notes_on_the_results": {"notes": ["The anisotropy is not settled, since the spins' response to spin–orbit coupling comes out unstable. An unstable response may be the method's fault, or the calculated collinear order may be no minimum."]}, "run_times": {"this_calculation": ["r²SCAN single point with force-theorem magnetic anisotropy, stopped by an error, 2 runs (58 atoms, 3×3×3 k-mesh, spin-polarised): 6.9 to 14 min each on 16 vCPUs (AMD EPYC).", "r²SCAN single point with force-theorem magnetic anisotropy, stopped by an error (58 atoms, 3×3×3 k-mesh, spin-polarised): 10 min on 32 vCPUs (AMD EPYC).", "Together these used 11 vCPU-hours."]}}